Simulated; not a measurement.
{"formula": "KBaI3", "space_group": "Cmcm", "property": "electric field gradients and quadrupole couplings", "method": {"name": "r²SCAN+rVV10", "program": "dft", "known_error": "In our tests on 74 crystals, 83 quadrupole couplings of various elements lay typically 10% from the measured ones, and within 25% four times in five, though small ones can be far off."}, "notes": ["The gradients are for atoms at rest. Vzz is the tensor's principal value of largest size. A coupling is the size of eQVzz/h, for the isotope's tabulated quadrupole moment Q (Stone, IAEA, INDC(NDS)-0833, 2021). A site's number counts its element's sites in the structure's order.", "Spin–orbit coupling is left out, which can move the gradients at and beside I. In our tests it moved some heavy elements' by next to nothing, and Bi's in Bi₂Se₃ by over half.", "The remaining notes are on the crystal's structure and ground state.", "The gap of a halide in r²SCAN+rVV10 is typically 25 to 35% too narrow, by our tests.", "With spin–orbit coupling a gap in r²SCAN+rVV10 is usually too narrow, so it needn't be nearer the real one than the gap without."], "caution": "Some of these results are doubtful; see the notes after them.", "structure": {"cell": {"a": 4.861, "b": 15.57, "c": 12.283}, "sites": [["K", "4c", 0, 0.2468, 0.25], ["Ba", "4a", 0, 0, 0], ["I", "4c", 0, 0.9074, 0.25], ["I", "8f", 0, 0.3543, 0.5694]], "relaxed_in": "r²SCAN+rVV10", "starting_structure": "a guess, made by putting other elements into another crystal's structure, and relaxing or resizing it with learned potentials"}, "values": {"sites": {"K": {"Vzz_1e21_V_per_m2": -0.75, "asymmetry": 0.74, "isotope": "39K", "quadrupole_coupling_size_MHz": 1.09, "highest_NQR_line_MHz": 0.594}, "Ba": {"Vzz_1e21_V_per_m2": -1.56, "asymmetry": 0.77, "isotope": "137Ba", "quadrupole_coupling_size_MHz": 8.92, "highest_NQR_line_MHz": 4.88}, "I1": {"Vzz_1e21_V_per_m2": -4.71, "asymmetry": 0.81, "Vzz_axis": "along a", "isotope": "127I", "quadrupole_coupling_size_MHz": 78.4, "highest_NQR_line_MHz": 21.4}, "I2": {"Vzz_1e21_V_per_m2": -8.15, "asymmetry": 0.13, "Vzz_axis": "at 80° to its shortest bond (to Ba)", "isotope": "127I", "quadrupole_coupling_size_MHz": 136, "highest_NQR_line_MHz": 40.5}}}, "ground_state": {"method": "r²SCAN+rVV10", "program": "dft", "energy_above_hull_meV_per_atom": 53, "magnetic_order": "none"}, "notes_on_the_results": {"notes": ["By Löwdin's projections, I1's p orbital along the axis of Vzz holds 1.88 electrons, and the two across it 1.82 each on average; I2's p orbital along the axis of Vzz holds 1.88 electrons, and the two across it 1.81 each on average. These counts move charge from anions to cations, so they compare only between sites with like neighbours, and to about 0.03 electron. In our tests an imbalance of under 0.2 electron followed the gradient poorly.", "Where the asymmetry is near 1, Vzz's sign and axis say little.", "The remaining notes are on the crystal's structure and ground state.", "Another structure of this formula, one from Alexandria in space group Pnma, lies 37 meV per atom below the crystal."]}, "run_times": {"this_property": ["r²SCAN+rVV10 single point with electric field gradients (10 atoms, 96 k-points): 17 s on 4 vCPUs (AMD EPYC).", "r²SCAN+rVV10 single point (10 atoms, 96 k-points): 76 s on 4 vCPUs (Intel Xeon).", "Together these used 6.2 vCPU-minutes."]}}